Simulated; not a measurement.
{"formula": "Cu3In2GaSe6", "space_group": "C2", "property": "effective masses", "method": {"name": "r²SCAN without spin–orbit coupling or phonons, as the bare bands' conductivity masses, averaged over each edge's carriers at 300 K", "program": "The DFT code and BoltzTraP2 26.3.1"}, "notes": ["A carrier's mass is the harmonic mean over directions.", "The distance to the next band is the least at one k-point, among the states within 0.1 eV of the edge.", "A density-of-states mass gives the effective density of states at 300 K, and can lie under the conductivity mass where a band isn't parabolic.", "Spin–orbit coupling on its heavy atoms can change the masses markedly.", "The remaining notes are on the crystal's structure and ground state.", "r²SCAN puts Cu's and Ag's filled d levels too high, so such a compound's gap is typically 0.6 to 1.1 eV too narrow, and can close."], "caution": "Some of these results are doubtful; see the notes after them.", "values": {"electron_mass_mₑ": 0.053, "electron_masses_by_direction_mₑ": {"at 6° from a": 0.052, "across that direction": 0.053}, "electron_density_of_states_mass_mₑ": 0.044, "effective_density_of_conduction_states_at_300_K_per_cm3": 2.3e+17, "conduction_bottom_at": "Γ", "distance_to_the_next_conduction_band_eV": 1.39, "hole_mass_mₑ": 0.8, "hole_masses_by_direction_mₑ": {"along a": 0.72, "along b": 0.78, "normal to the ab plane": 0.93}, "hole_density_of_states_mass_mₑ": 1.5, "effective_density_of_valence_states_at_300_K_per_cm3": 4.4e+19, "valence_top_at": "Γ", "distance_to_the_next_valence_band_eV": 0.0}, "structure": {"cell": {"a": 8.107, "b": 11.491, "c": 12.828, "beta": 108.41}, "sites": [["Cu", "2a", 0, 0, 0], ["Cu", "2b", 0, 0.2508, 0.5], ["Cu", "4c", 0.1661, 0.502, 0.3288], ["Cu", "4c", 0.1717, 0.7517, 0.8412], ["In", "2a", 0, 0.501, 0], ["In", "2b", 0, 0.7516, 0.5], ["In", "4c", 0.1656, 1.0014, 0.3295], ["Ga", "4c", 0.1659, 0.2509, 0.8318], ["Se", "4c", 0.0745, 0.6287, 0.6802], ["Se", "4c", 0.0765, 0.8686, 0.1552], ["Se", "4c", 0.089, 0.3692, 0.1752], ["Se", "4c", 0.0968, 0.1321, 0.6652], ["Se", "4c", 0.2306, 0.3798, 0.4897], ["Se", "4c", 0.2326, 0.1303, -0.0034]], "relaxed_in": "r²SCAN", "starting_structure": "a calculated one from the Materials Project"}, "ground_state": {"method": "r²SCAN", "program": "dft", "energy_above_hull_meV_per_atom": 4, "magnetic_order": "none"}, "notes_on_the_results": {"notes": ["The gap of these bands, 0.20 eV, is well under HSE06's with spin–orbit coupling, 0.87, so a light band's mass is probably too light."], "on_the_method": {"known_error": "These bands' gap is far from HSE06's, which our tests don't cover, and a light band's mass can then be off by a factor of two or more."}}, "run_times": {"this_property": ["r²SCAN single point with band energies, 6 runs (24 atoms, 45 k-points): from 40 s (bands at 34 k-points) to 3.9 min (bands at 269 k-points) on 16 vCPUs (AMD EPYC), summing to 16 min.", "BoltzTraP2, band interpolation and Boltzmann transport (24 atoms, 6 bands, 751 irreducible k-points): 12 s on 4 vCPUs (AMD EPYC).", "Together these used 4.4 vCPU-hours."]}}